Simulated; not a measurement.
{"formula": "MgSnN2", "space_group": "Pna2_1", "property": "doping limits", "method": {"name": "r²SCAN supercells of the charged native defects, at one k-point, corrected for their size, and set against HSE06's band edges", "program": "VASP 6.6.1, with our DFT code for the band edges and the permittivity, and pydefect 0.10.1 for the correction", "known_error": "Where two crystals' limits differed by 0.75 eV or more, the one with the lower value had reached the higher measured carrier density in 26 of 26 p-type pairs, mostly against three oxides, and 36 of 47 n-type ones, and in wide gaps the limits can be too hopeful by 0.7 eV or more."}, "notes": ["The limits are from vacancies of Mg, Sn and N; interstitial Mg, Sn and N; the antisites N on Mg, N on Sn, Mg on N, Sn on N, Sn on Mg and Mg on Sn. Net charges are in brackets, with any spin. With its electrons paired, each is taken at its usual charges, or, if it has none, at growing charges of both signs, up to one that is too great for it, and beyond 4 only as far as its ions' full charges lead. Unpaired electrons are tried where one of those states has a level for them. A listed state needn't be the defect's stable one anywhere in the gap, and at a high charge may include carriers that the host traps beside it. The supercell has 64 atoms, and its images lie 10.6 Å apart. There, at one mean-value k-point, away from Γ, VASP relaxed 128 defect structures with PBEsol, and then, with r²SCAN, each defect's best at each charge that it held. A relaxation stops, often at its first step in the second functional, once it is predicted to gain under 4 meV more in the first or 8 meV in the second, and that gain is counted. One that runs out of steps may have up to 50 meV left. The size correction (after Kumagai and Oba) uses a static permittivity of 8.8 to 10.4 by axis.", "A limit is the Fermi level at which the first of these native defects costs nothing, and says nothing of whether a dopant dissolves or is shallow.", "The remaining notes are on the crystal's structure and ground state.", "The gap in r²SCAN is typically 20 to 30% too narrow, by our tests."], "values": {"host_band_gap_eV": 2.27, "p_type_limit_above_valence_band_eV": 1.14, "n_type_limit_below_conduction_band_eV": -0.59, "growth_for_these_limits": "the one that needs the least gas"}, "structure": {"cell": {"a": 5.913, "b": 6.878, "c": 5.477}, "sites": [["Mg", "4a", 0.0831, 0.1246, 0], ["Sn", "4a", 0.0834, 0.6257, 0.0029], ["N", "4a", 0.0788, 0.6221, 0.382], ["N", "4a", 0.0852, 0.1276, 0.3843]], "relaxed_in": "r²SCAN", "starting_structure": "a calculated one from the Materials Project"}, "ground_state": {"method": "r²SCAN", "program": "our DFT code", "energy_above_hull_meV_per_atom": 0, "magnetic_order": "none"}, "notes_on_the_results": {"notes": ["Aligned by the mean electrostatic potential, HSE06's valence-band top lies 0.54 eV below r²SCAN's, and its conduction-band bottom 0.13 eV above r²SCAN's, whose gap is 1.59 eV with the supercell's settings. These values leave out spin–orbit coupling, which hardly changes the ground state's gap. The chemical potentials are bounded by the crystal's competing phases, calculated in our DFT code with r²SCAN at 0 K, and by N₂ at 1000 K and 1 bar, with free energies from CODATA and the NIST-JANAF tables. Any lower form of its own formula is ignored.", "p-type limit: 1.14 eV, counted from the valence-band top into the gap. With the Fermi level there, Sn on Mg (2+) costs nothing. This is with chemical potentials, counted from the elements at 0 K, of −1.30 eV for Mg, 0.00 eV for Sn and −0.35 eV for N, in equilibrium with elemental Sn and solid Mg₃N₂ from the Materials Project. By these energies the crystal can't form from N₂ at 1000 K and 1 bar (−1.03 eV for N), so the growth that needs the least of that gas is taken, whether or not it is the best. For p-type doping it is usually the worst.", "In that growth, with the Fermi level at the valence-band top, the formation energies, in the order in which the donors would pin it, are −2.28 eV for Sn on Mg (2+), −1.06 eV for interstitial Mg (2+), −0.38 eV for the N vacancy (+), −1.06 eV for Mg on N (3+), −0.58 eV for the N vacancy (2+, spin 1/2), −1.26 eV for Sn on N (5+), −0.57 eV for the N vacancy (3+), −0.61 eV for Sn on N (4+, spin 1/2), −0.58 eV for Mg on N (4+, spin 1/2), 0.30 eV for Mg on N (5+), 0.33 eV for interstitial Sn (4+), 0.38 eV for Sn on N (3+), 0.40 eV for Mg on N (2+, spin 1/2), 1.39 eV for interstitial N (3+), 1.57 eV for interstitial Sn (3+, spin 1/2), 1.44 eV for interstitial N (2+, spin 1/2), 2.06 eV for Sn on N (2+, spin 1/2), 4.52 eV for N on Mg (4+, spin 1/2), 2.68 eV for interstitial Sn (2+), 4.39 eV for N on Mg (3+), 2.03 eV for interstitial N (+, spin 1), 4.19 eV for N on Sn (2+, spin 1/2), 2.51 eV for Mg on N (+), 5.16 eV for N on Mg (2+, spin 1/2), 3.55 eV for Sn on N (+), 5.31 eV for interstitial Sn (+, spin 1/2), 5.46 eV for N on Sn (+) and 5.72 eV for N on Mg (+). Where a defect costs more at a greater charge, by these energies it never takes that charge with the Fermi level in the gap. Sn on Mg (2+) has 4 N at 2.09 Å, where Mg had 4 N at 2.10 Å.", "n-type limit: −0.59 eV, counted from the conduction-band bottom into the gap, and so inside the band. Only with the Fermi level there would Mg on Sn (2−) cost nothing. This is in the same growth.", "In that growth, with the Fermi level at the conduction-band bottom, the formation energies, in the order in which the acceptors would pin it, are 1.18 eV for Mg on Sn (2−), 8.31 eV for the Sn vacancy (4−), 4.28 eV for the Mg vacancy (2−), 2.20 eV for the N vacancy (−), 7.32 eV for the Sn vacancy (3−, spin 1/2), 7.55 eV for interstitial N (3−), 2.58 eV for Mg on Sn (−, spin 1/2), 8.31 eV for N on Sn (3−), 9.20 eV for N on Mg (3−), 6.32 eV for interstitial N (2−, spin 1/2), 7.34 eV for N on Mg (2−, spin 1/2), 7.55 eV for N on Sn (2−, spin 1/2), 4.00 eV for interstitial N (−), 4.95 eV for the Mg vacancy (−, spin 1/2), 5.65 eV for Sn on N (−), 6.34 eV for N on Mg (−) and 6.90 eV for N on Sn (−). Where a defect costs more at a greater charge, by these energies it never takes that charge with the Fermi level in the gap. Mg on Sn (2−) has 4 N at 2.08 Å, where Sn had 4 N at 2.07 Å.", "N on Sn (3+), Sn on N (7+) and Sn on N (6+) are left out, since each doesn't hold that charge here, and takes electrons from the valence band or from distant atoms. The N vacancy (3−), the N vacancy (2−), N on Mg (5−), N on Mg (4−), N on Sn (5−), N on Sn (4−), Mg on N (−), Sn on N (3−) and Sn on N (2−) are left out, since each doesn't hold that charge here, and gives electrons to the conduction band or to distant atoms. Whether a defect holds a charge was tested only in PBEsol or r²SCAN, so a state that is left out might be held with the Fermi level between r²SCAN's band edge and HSE06's. The n-type limit lies beyond r²SCAN's own band edge, so such a state could pin the Fermi level sooner. A hole or an electron in a wide orbital that is made of a band's own states is taken to move with that band's edge from r²SCAN to HSE06. The formation energies above include that change, which is 0.13 eV for interstitial Sn (+, spin 1/2) and 0.54 eV for Mg on Sn (−, spin 1/2)."]}, "run_times": {"this_property": ["Our DFT code, r²SCAN single point (16 atoms, 48 k-points): 25 s on 4 vCPUs (AMD EPYC 7R43).", "Our DFT code, HSE06 single point (16 atoms, 54 k-points): 64 s on 16 vCPUs (Intel Xeon).", "Our DFT code, r²SCAN single point with band energies (16 atoms, 108 k-points, bands at 4 k-points): 27 s on 4 vCPUs (Intel Xeon Platinum 8488C).", "Our DFT code, r²SCAN DFPT Γ-point phonons, permittivity and Born charges with their ground state (16 atoms, 72 k-points, 294-point k-mesh for the density and further k-points of its own for the field's response): 64 s on 16 vCPUs (AMD EPYC).", "pydefect, finite-size charge corrections, 175 runs: 2 to 3 s each on 4 vCPUs (AMD EPYC), summing to 7.3 min.", "Its runs, timed or not, include those on the perfect crystal, and any on an element, but not those behind its hull of competing phases."]}}